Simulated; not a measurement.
{"capacitor": "A film of polar (Pca2₁) ZrO₂ (001), 8 cation planes thick, at the polar bulk's lattice, between B-ended TiB₂(0001) electrodes", "model": "It's a periodic stack at 0 K, which starts as one domain with abrupt, coherent interfaces, though the search may move their outermost anions. One slab of the electrode joins the film's top to the next image's bottom, which shorts the capacitor. The cell's area is 80.0 Å², each plane has 6 of the film's cations, and the electrodes are strained onto it. Unless a change is named, the film starts stoichiometric, with each face ending in half of a plane of O, one for each outermost cation. Polarisation is counted from the cubic fluorite's, with every O kept between its two planes of cations.", "method": "Plane-wave PAW DFT in VASP 6.6.1 at 520 eV, with 2 irreducible k-points, Gaussian smearing of 0.15 eV and no spin. For each face the learned potential PET-MAD proposed structures, from a basin-hopping search of the registry and the outermost atoms' places, at one orientation of the electrode. Where it found several low ones, they were ranked by three DFT steps each, in a film of 6 cation planes whose middle was held as in the bulk. The whole stack's atoms and its third cell vector were then relaxed in r²SCAN+rVV10, with PET-MAD proposing the steps. Every other method is a single point on that structure. A barrier is the distance from the Fermi level to the film's band edge, extrapolated to its outermost cations along the straight line of the electrostatic potential at its middle's atoms, whose slope is the field. In a polar (001) fluorite that line is fitted with a tail from each face, which falls to 31% a plane, so its field is the one that the middle would have without the faces' distortions. r²SCAN+rVV10's edges are those of a crystal that repeats the film's middle, on a Γ-centred mesh and without spin–orbit coupling. Each other method's edges are those, moved by its difference from r²SCAN+rVV10 in the bulk. r²SCAN+rVV10, PBEsol, LDA and RPBE, whose gaps are too small, are each self-consistent in the whole stack, as is TASK, whose gap is wider. The values with HSE06's edges keep r²SCAN+rVV10's potential and Fermi level in the stack. The polarisation is the Berry phase of the crystal that repeats the middle, and the displacement field adds the electrons' response to the film's field, by PBEsol's optical permittivity. A layer's offset is null where it lacks a fifth or more of the bulk's anions. A contact is a pair within 1.2 times the sum of its covalent radii, and isn't a bond where anions lie between two metals.", "known_errors": "These ideal interfaces miss our marks against measured ones, which are rough, oxidised and full of defects. Our 52 barriers with HSE06's edges are a mean of 0.6 eV (28%) off, counting three that we couldn't calculate as wholly wrong, and their changes between electrodes 0.47 eV (94%), with 71% of signs right. In GaN the Fermi level always came out too near the valence band, by up to 1.2 eV. In our own tests, HSE06 in the whole stack differed from its edges alone by a mean of 0.15 eV, and by up to 0.7 (25%). An electrode twice as thick moved two stacks' barriers by up to 0.07 eV (3%), and Quantum ESPRESSO matched VASP's PBEsol barriers to a mean of 0.01 eV (under 1%). The barriers' changes on switching also miss our mark. Eight are a mean of 0.7 eV (130%) from measured ones, which is worse than guessing no change. SrRuO₃'s screening length on BaTiO₃ is 2.1 and 3.4 times two measured ones. An electrode twice as thick moved two stacks' changes by 0.05 eV (14 and 10%). Faces of nearly the same energy can have very different barriers, and the search can miss a lower one. Between HfO₂, Hf₀.₅Zr₀.₅O₂ and ZrO₂ on one electrode, beyond the usual shift between those films, 30% of the barriers differed by over 0.25 eV (14% of their mean), and the worst by 2.5 eV, which can reverse the change on switching. So such a difference may come from the face that was found, and not from the film or electrode.", "numerical_checks": "The relaxation took 6 DFT points, and left a largest force of 0.014 eV/Å. With the faces' tails fitted, r²SCAN+rVV10's voltage across the film, as the top's barrier less the bottom's, is 0.67 V, where a plain line gives 0.34. A single point with spin ended with no moment over 0.05 µB. A finer k-mesh moves PBEsol's barriers by up to 0.014 eV (0.4% of its gap), and the voltage across the film from 0.630 to 0.628 V (by 0%).", "the_film's_bulk": {"lattice": "stress-free", "atoms_in_its_cell": 12, "that_cell's_r²SCAN+rVV10_edges_A": [5.269, 5.059, 5.081], "angles_deg": [90.0, 90.0, 90.0], "gaps_eV": {"r²SCAN+rVV10": 4.39, "PBEsol": 3.83, "LDA": 3.79, "RPBE": 3.93, "TASK": 5.1, "HSE06": 5.53}, "the_polar_phase's_r²SCAN+rVV10_polarisation_across_the_film_uC_per_cm2": 54.3, "its_PBEsol_optical_permittivity": 5.43}, "the_electrodes": {"crystal": "AlB₂-type TiB₂", "face": "B-ended TiB₂(0001)", "r²SCAN+rVV10_bulk_a_b_c_A": [3.023, 3.023, 3.215], "principal_strains_to_fit_the_film_percent": [0.6, 0.4], "atomic_planes": 7, "atoms_in_its_first_plane": {"B": 20}}, "on_switching": {"about": "The downward state is the upward one inverted. Each polarity has its own lowest interfaces, so these include any change in their bonding or registry, which a real electrode may not follow. The effective screening length is ε₀ times the barrier's change over the displacement field's, and is negative where that bonding outweighs the imperfect screening."}, "polarised_upwards": {"outcome": "It stays polar, with 116% of the bulk's polarisation across its middle.", "between_the_outermost_cation_planes_A": 17.57, "barriers_at_the_bottom_and_top_eV": {"HSE06's edges on r²SCAN+rVV10's line-up": {"for_electrons": [1.97, 2.64], "for_holes": [3.62, 2.95]}, "r²SCAN+rVV10": {"for_electrons": [1.56, 2.23], "for_holes": [2.89, 2.23]}, "PBEsol": {"for_electrons": [1.33, 1.96], "for_holes": [2.56, 1.93]}, "LDA": {"for_electrons": [1.29, 1.91], "for_holes": [2.56, 1.94]}, "RPBE": {"for_electrons": [1.37, 2.03], "for_holes": [2.62, 1.96]}, "TASK": {"for_electrons": [1.86, 2.62], "for_holes": [3.3, 2.54]}, "PBEsol_on_a_finer_k-mesh": {"for_electrons": [1.34, 1.97], "for_holes": [2.55, 1.92]}}, "r²SCAN+rVV10_in_the_middle": {"upward_polarisation_of_its_structure_at_no_field_uC_per_cm2": 62.9, "upward_displacement_field_uC_per_cm2": 64.7, "strain_across_the_film_percent": -0.7}, "r²SCAN+rVV10_cation_planes_from_the_bottom": {"height_A": [0.0, 2.53, 5.07, 7.6, 10.13, 12.64, 15.13, 17.57], "cations'_offset_above_their_layer's_anions_A": [null, 0.32, 0.33, 0.33, 0.34, 0.34, 0.34, null], "that_offset_in_the_bulk_A": [0.29, 0.29, 0.29, 0.29, 0.29, 0.29, 0.29, 0.29], "states_at_the_Fermi_level_per_eV_and_cation": [0.054, 0.0029, 0.00014, 1.2e-05, 1.9e-05, 0.00026, 0.0034, 0.074], "cations'_mean_Bader_charge_e": [2.58, 2.68, 2.68, 2.68, 2.68, 2.68, 2.68, 2.48]}, "r²SCAN+rVV10_interfaces": {"bottom": {"outermost_cations_to_the_electrode's_first_plane_A": 2.61, "that_plane's_buckling_A": 0.23, "outermost_non-metals'_heights_beyond_those_cations_A": {"O": [1.07, 1.08, 1.32, 1.33, 1.34, 1.39]}, "contacts_from_the_film_to_the_electrode": [{"pair": "O–B", "per_nm2": 12.5, "shortest_and_mean_A": [1.47, 1.52]}, {"pair": "Zr–B", "per_nm2": 16.3, "shortest_and_mean_A": [2.66, 2.89]}], "Bader_charge_of_the_electrode's_nearer_half_e_per_nm2": 4.27, "outermost_non-metals'_mean_Bader_charges_e": {"O": -1.49}, "search": "PET-MAD relaxed 192 structures, and DFT tried 4. In J/m² over the chosen one they had 0.09, 0.00, 0.18, 0.12 in r²SCAN+rVV10, roughly, and -0.01, 0.00, 0.03, 0.10 on PET-MAD."}, "top": {"outermost_cations_to_the_electrode's_first_plane_A": 2.25, "that_plane's_buckling_A": 0.41, "outermost_non-metals'_heights_beyond_those_cations_A": {"O": [-0.5, -0.5, 0.55, 0.55, 0.59, 0.6]}, "contacts_from_the_film_to_the_electrode": [{"pair": "O–B", "per_nm2": 5.0, "shortest_and_mean_A": [1.52, 1.52]}, {"pair": "Zr–B", "per_nm2": 30.0, "shortest_and_mean_A": [2.5, 2.72]}, {"pair": "Zr–Ti", "per_nm2": 5.0, "shortest_and_mean_A": [3.56, 3.75]}], "the_film_is_reconstructed_here": "Its atoms under the outermost cations lie up to 1.0 Å from the bulk's sites.", "Bader_charge_of_the_electrode's_nearer_half_e_per_nm2": -1.13, "outermost_non-metals'_mean_Bader_charges_e": {"O": -1.37}, "search": "PET-MAD relaxed 192 structures, and DFT tried 4. In J/m² over the chosen one they had 0.00, 0.00, 0.10, 0.30 in r²SCAN+rVV10, roughly, and -0.01, 0.00, 0.09, 0.12 on PET-MAD."}}, "r²SCAN+rVV10_structure": {"formula": "O96Zr48B80Ti30", "cell_A": [[5.269, 0.0, 0.0], [0.0, 15.177, 0.0], [0.486, 0.771, 31.971]], "only_these_atoms_are_printed": "those from 0.7 Å inside the outermost cations' planes to 3.7 Å outside", "atoms_x_y_z_A": "B 4.08 5.42 -2.74; B 3.09 12.81 -2.72; B 4.03 2.27 -2.67; B 1.43 6.79 -2.66; B 0.49 5.38 -2.65; B 1.36 0.74 -2.65; B 3.13 6.82 -2.63; B 0.53 8.30 -2.62; B 4.04 11.40 -2.62; B 1.36 3.85 -2.61; B 4.01 8.32 -2.60; B 3.11 0.79 -2.60; B 0.53 2.31 -2.59; B 3.15 9.89 -2.57; B 0.56 14.43 -2.56; B 0.48 11.39 -2.55; B 1.37 9.88 -2.55; B 3.19 3.88 -2.53; B 3.98 14.35 -2.51; B 1.39 12.89 -2.51; O 3.70 1.53 -1.39; O 0.98 8.96 -1.34; O 3.60 9.11 -1.33; O 0.91 3.14 -1.32; O 3.36 4.03 -1.08; O 3.70 14.19 -1.07; Zr 5.07 4.96 -0.11; Zr 2.49 12.78 -0.08; Zr 2.46 7.66 -0.07; Zr 5.09 10.16 0.01; Zr 5.04 0.01 0.10; Zr 2.51 2.59 0.15; O 0.73 6.70 0.52; O 3.34 11.11 0.61; O 0.73 11.80 0.65; O 3.44 6.07 0.68; O 1.97 11.84 17.07; O 4.60 10.93 17.07; Zr 5.11 2.30 17.35; Zr 2.48 5.29 17.35; Zr 0.15 12.66 17.57; Zr 2.78 10.11 17.57; Zr 2.70 14.98 17.79; Zr 0.06 7.80 17.79; O 1.81 1.66 18.12; O 4.45 5.94 18.12; O 2.03 7.17 18.16; O 4.68 0.41 18.17; B 4.51 6.07 19.63; B 1.93 7.56 19.63; B 4.56 0.05 19.64; B 1.87 1.55 19.64; B 4.49 9.17 19.75; B 0.99 9.17 19.75; B 1.85 13.63 19.76; B 3.62 13.62 19.77; B 4.50 3.05 19.82; B 1.86 4.55 19.82; B 1.87 10.65 19.86; B 4.51 12.14 19.86; B 3.61 10.66 19.87; B 0.97 12.13 19.87; B 3.58 4.50 19.89; B 0.94 3.11 19.90; B 3.69 7.66 19.97; B 1.05 15.13 19.98; B 3.64 1.58 20.04; B 1.01 6.03 20.04"}}, "run_times": ["r²SCAN+rVV10 relaxation of the film's bulk crystal in VASP (12 atoms): 608 s on 32 vCPUs (AMD EPYC).", "r²SCAN+rVV10, PBEsol, LDA, RPBE, TASK band edges of the film's bulk crystal in VASP (12 atoms): 92 s on 32 vCPUs (AMD EPYC).", "HSE06 band edges of the film's bulk crystal in VASP (12 atoms): 2,387 s on 32 vCPUs (AMD EPYC).", "r²SCAN+rVV10 Berry phases and PBEsol optical permittivity of the film's bulk crystal in VASP (12 atoms): 736 s on 32 vCPUs (AMD EPYC).", "r²SCAN+rVV10 relaxation of an electrode's bulk crystal in VASP (3 atoms): 195 s on 16 vCPUs (AMD EPYC).", "search for an interface's structure with the learned potential PET-MAD, 2 runs (182 atoms): 798 to 930 s each on 32 vCPUs (Intel Xeon).", "first relaxation of a capacitor with the learned potential PET-MAD, 8 runs (218 to 254 atoms): 19 to 37 s each on 8 vCPUs (AMD EPYC, Intel Xeon).", "r²SCAN+rVV10 relaxation of a capacitor in VASP, with steps from PET-MAD, 8 runs (218 to 254 atoms): 1,893 to 10,050 s each on 32 vCPUs (AMD EPYC, Intel Xeon).", "r²SCAN+rVV10 single point of a capacitor in VASP, with Bader charges by critic2 (254 atoms): 2,598 s on 32 vCPUs (AMD EPYC).", "PBEsol, LDA, RPBE single points of a capacitor in VASP (254 atoms): 2,564 s on 32 vCPUs (AMD EPYC).", "PBEsol single point of a capacitor in VASP (254 atoms): 1,888 s on 32 vCPUs (AMD EPYC).", "r²SCAN+rVV10 single point of a capacitor with spin in VASP (254 atoms): 5,036 s on 32 vCPUs (AMD EPYC).", "TASK single point of a capacitor in VASP (254 atoms): 2,410 s on 32 vCPUs (AMD EPYC).", "r²SCAN+rVV10 band edges and Berry phase of a crystal that repeats the film's middle in VASP (12 atoms): 88 s on 32 vCPUs (AMD EPYC)."]}